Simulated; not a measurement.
{"formula": "In2O3", "space_group": "Pbca", "property": "vacancy", "of": {"defect": "In vacancy", "site": ["In", "8c", 0.0025, 0.2432, 0.8182], "charge": 0}, "method": {"name": "r²SCAN supercell, relaxed in a fixed cell", "program": "dft", "known_error": "In 25 pure metals the vacancy's energy was 0.3 eV from the measured one on average and up to 1.1 eV off, and five vacancies other than O's in compounds with a gap were 0.2 to 1.1 eV too low; no alloy or metallic compound was checked, and of magnetic compounds only two oxides, whose O vacancies were 0.3 and 0.9 eV too high."}, "notes": ["It is in a supercell of 160 atoms that repeats every 11.4 Å.", "In the compound the chemical potential of In is at most its element's, and wherever it is lower, the vacancy costs less by as much.", "Only the neutral defect was calculated, though in a crystal with a gap a charged one may cost less.", "An element's sites are numbered in the order in which the structure lists them.", "The remaining notes are on the crystal's structure and ground state.", "A real form can lie above another if it is made at high pressure or temperature. DFT can also misrank two forms, as r²SCAN puts rutile above anatase, and hcp Co above bcc.", "The gap of an oxide of Zn, Cd, In or tetravalent Sn in r²SCAN is often half the real one."], "caution": "The crystal's structure or ground state is in some doubt; see the notes after the results.", "structure": {"cell": {"a": 5.515, "b": 5.701, "c": 15.948}, "sites": [["In", "8c", 0.0001, 0.2026, 0.0707], ["In", "8c", 0.0025, 0.2432, 0.8182], ["O", "8c", 0.141, 0.1218, 0.2018], ["O", "8c", 0.1468, 0.6588, 0.5523], ["O", "8c", 0.2058, 0.5246, 0.8753]], "relaxed_in": "r²SCAN", "starting_structure": "a calculated one from the Materials Project"}, "values": {"formation_energy_with_its_atom_put_in_its_element_eV": 9.13, "the_same_with_no_atom_moved_eV": 10.4, "element_as": "tetragonal In (space group I4/mmm)", "change_of_net_moment_muB": 1.0}, "ground_state": {"method": "r²SCAN", "program": "dft", "energy_above_hull_meV_per_atom": 32, "magnetic_order": "none"}, "notes_on_the_results": {"notes": ["Of the sites that DFT relaxed, the cheapest is In2.", "Relaxing moves the nearest atoms: 6 O by between 0.38 Å inwards and 0.31 Å outwards. That counts only the distance from the site, and the whole move is up to 1.17 Å. The distances that shorten by 0.4 Å or more, to under 3.6 Å, are 1 O–O from 3.08 to 1.34 Å, 1 In–O from 3.79 to 2.99 Å, 1 In–O from 4.19 to 3.21 Å, 2 In–O from 3.70 to 3.23 Å, 1 In–O from 4.38 to 3.49 Å and 1 O–O from 3.38 to 2.92 Å.", "The crystal's gap in r²SCAN is 1.70 eV, and the vacancy leaves 6.0 electrons in it, about 0.4 eV above the valence band, and 1.0 empty states in it, about 0.9 eV above the valence band. Further filled levels lie up to about 0.2 eV above the valence band.", "A learned potential (PET-OMat) gave DFT its first guesses, and found no other low minimum by pushing the atoms around this vacancy. 16 further starting structures for DFT had a new bond between two of the vacancy's anions, or one anion moved into the empty site. One of the second kind gave the lowest form. Also relaxed: In1 from a starting structure with an anion in the empty site, 0.06 eV higher (its largest move is O's 1.19 Å, its shortest new contact is O–O at 1.35 Å and its highest filled level lies about 0.6 eV above the valence band); In1 from a starting structure with an anion in the empty site, 0.12 eV higher (its largest move is O's 1.06 Å, its shortest new contact is O–O at 1.33 Å and its highest filled level lies about 0.6 eV above the valence band); In1 from a starting structure with an anion in the empty site, 0.26 eV higher (its largest move is O's 2.10 Å, its shortest new contact is O–O at 1.35 Å and its highest filled level lies about 1.2 eV above the valence band); In2 from its first guess, 0.33 eV higher; In1 from its first guess, 0.45 eV higher; In1 from a starting structure with bonded anions, 0.45 eV higher; In2 from a starting structure with bonded anions, 0.51 eV higher; In1 from a starting structure with an anion in the empty site, 0.66 eV higher; In2 from a starting structure with bonded anions, 0.77 eV higher; In2 from a starting structure with bonded anions, 0.95 eV higher; In1 from a starting structure with bonded anions, 1.17 eV higher; In2 from a starting structure with bonded anions, 1.29 eV higher; and 2 more.", "The remaining notes are on the crystal's structure and ground state.", "The crystal lies 32 meV per atom above another structure of this formula, a measured one (COD 2310009) in space group Ia-3."]}, "run_times": {"this_property": ["Choice of a supercell: 1 s on 16 vCPUs (AMD EPYC).", "The learned potential PET-OMat, relaxations of a supercell with a vacancy (159 atoms, 2 defect positions): 2.0 min on 16 vCPUs (AMD EPYC).", "r²SCAN relaxation in a fixed cell, 39 runs (4 k-points): from 97 s (159 atoms, 5 steps) to 11 min (159 atoms, spin-polarised, 13 steps) on 16 vCPUs, summing to 3.1 h.", "r²SCAN single point, 49 runs: from 8 s (40 atoms, 48 k-points) to 7.5 min (159 atoms, 12 k-points, spin-polarised) on 16 vCPUs, summing to 2.1 h.", "r²SCAN single point (40 atoms, 16 k-points): 19 s on 4 vCPUs (Intel Xeon).", "Together these used 83 vCPU-hours.", "Its runs, timed or not, include those on the perfect crystal, but not any shared ones behind its element's energy."]}}